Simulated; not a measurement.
{"formula": "Ti3NiAl2O", "space_group": "Fd-3m", "property": "surface energy and work function", "of": {"face": "(1 1 1)", "terminations": ["half a plane of Ti, with NiO3 at 0.40 Å beneath it as cut", "half a plane of Ti, with 3 Al at 1.52 Å beneath it as cut"]}, "method": {"name": "r²SCAN on a slab", "program": "dft", "known_error": "In our r²SCAN tests, work functions were 0.2 eV too low on average and up to 0.7 (37 faces of 16 crystals), and five elements' mean surface energies within 21% of measurement; compounds' are untested."}, "notes": ["The slab has no spin, so any moment that Ni would take up at the face is left out.", "The surface stress is rough: in our test on one face of a metal, it went from 0.8 to 1.9 N/m with the mesh and the thickness.", "The cut leaves half of one plane on each side, and a face that ends in a whole plane can have very different values.", "The cut breaks 30.6 Ti–Ti (2.97 to 3.01 Å), 16.2 Ti–Al (2.69 to 2.94 Å), 10.8 Ti–O (2.11 Å), 5.4 Ni–Al (2.45 Å) and 5.4 Ti–Ni (2.93 Å) bonds per nm², for the two new faces together.", "The slab's two sides differ, so its energy and stress are their means, and any pair of numbers is in the order of the terminations.", "The slab is bare and stoichiometric. A learned potential (PET-OMat) chose its cut and starting positions, from which r²SCAN relaxed it, with its middle held. A reconstruction may have been missed, and no other thickness was tried."], "values": {"mean_surface_energy_J_per_m2": 2.43, "work_function_eV": [3.16, 3.36], "mean_tensile_surface_stress_averaged_over_directions_N_per_m": 1.4, "outer_atoms_move_out_from_slab_middle_A": [{"Ti": -0.23}, {"Ti": {"least": -0.29, "greatest": -0.16}}]}, "structure": {"origin_choice": 2, "cell": {"a": 11.32}, "sites": [["Ti", "48f", 0.4395, 0.125, 0.125], ["Ni", "16c", 0, 0, 0], ["Al", "32e", 0.2076, 0.2076, 0.2076], ["O", "16d", 0.5, 0.5, 0.5]], "relaxed_in": "r²SCAN", "starting_structure": "a measured one from the Crystallography Open Database", "slab": {"atoms": 112, "thickness_A": 13.1, "surface_cell": {"a": 8.0, "b": 13.86, "gamma": 90.0}}}, "ground_state": {"method": "r²SCAN", "program": "dft", "energy_above_hull_meV_per_atom": 0, "magnetic_order": "none"}, "run_times": {"this_property": ["The learned potential PET-OMat, first guess at the structure, which DFT may not use (28 atoms): 8 s on 4 vCPUs (AMD EPYC).", "The learned potential PET-OMat, screening and relaxations of candidate slabs, 4 runs: from 96 s (at most 112 atoms, 1 face) to 6.7 min (at most 112 atoms, 5 faces) on 16 vCPUs, summing to 15 min.", "r²SCAN relaxation in a fixed cell, 5 runs (cell with vacuum): from 1.9 min (56 atoms, 25 k-points, 6 steps) to 11 min (112 atoms, 15 k-points, 8 steps) on 16 vCPUs (Intel Xeon), summing to 23 min.", "r²SCAN single point, 8 runs: from 39 s (28 atoms, 588 k-points) to 4.2 min (112 atoms, 28 k-points, cell with vacuum) on 16 vCPUs, summing to 15 min.", "Together these used 14 vCPU-hours.", "These runs were for 5 cuts of its faces together."]}}